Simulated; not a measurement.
{"formula": "Y2CrO6", "space_group": "C2/c", "property": "electric field gradients and quadrupole couplings", "method": {"name": "r²SCAN", "program": "dft", "known_error": "In our tests on 74 crystals, 83 quadrupole couplings of various elements lay typically 10% from the measured ones, and within 25% four times in five, though small ones can be far off."}, "notes": ["The gradients are for atoms at rest. Vzz is the tensor's principal value of largest size. A coupling is the size of eQVzz/h, for the isotope's tabulated quadrupole moment Q (Stone, IAEA, INDC(NDS)-0833, 2021). A site's number counts its element's sites in the structure's order.", "The remaining notes are on the crystal's structure and ground state.", "The gap in r²SCAN is typically 20 to 30% too narrow, by our tests."], "caution": "Some of these results are doubtful; see the notes after them.", "structure": {"cell": {"a": 13.301, "b": 4.316, "c": 8.108, "beta": 108.49}, "sites": [["Y", "8f", 0.175, 0.0115, 0.0861], ["Cr", "4e", 0, 0.4571, 0.25], ["O", "8f", -0.0007, 0.2299, 0.4126], ["O", "8f", 0.1051, 0.3263, 0.8062], ["O", "8f", 0.2408, 0.4699, 0.6216]], "relaxed_in": "r²SCAN", "starting_structure": "a calculated one from the Open Quantum Materials Database"}, "values": {"sites": {"Y": {"Vzz_1e21_V_per_m2": 7.39, "asymmetry": 0.4}, "Cr": {"Vzz_1e21_V_per_m2": -1.82, "asymmetry": 0.66, "isotope": "53Cr", "quadrupole_coupling_size_MHz": 6.6, "highest_NQR_line_MHz": 3.53}, "O1": {"Vzz_1e21_V_per_m2": 3.35, "asymmetry": 0.95, "Vzz_axis": "towards a neighbouring Cr", "isotope": "17O", "quadrupole_coupling_size_MHz": 2.07, "highest_NQR_line_MHz": 0.552}, "O2": {"Vzz_1e21_V_per_m2": 3.05, "asymmetry": 0.52, "Vzz_axis": "towards a neighbouring Cr", "isotope": "17O", "quadrupole_coupling_size_MHz": 1.89, "highest_NQR_line_MHz": 0.541}, "O3": {"Vzz_1e21_V_per_m2": -1.89, "asymmetry": 0.75, "Vzz_axis": "towards a neighbouring O", "isotope": "17O", "quadrupole_coupling_size_MHz": 1.17, "highest_NQR_line_MHz": 0.323}}}, "ground_state": {"method": "r²SCAN", "program": "dft", "energy_above_hull_meV_per_atom": 0, "magnetic_order": "none"}, "notes_on_the_results": {"notes": ["By Löwdin's projections, O1's p orbital along the axis of Vzz holds 1.50 electrons, and the two across it 1.63 each on average; O2's p orbital along the axis of Vzz holds 1.49 electrons, and the two across it 1.61 each on average; O3's p orbital along the axis of Vzz holds 1.69 electrons, and the two across it 1.66 each on average. These counts move charge from anions to cations, so they compare only between sites with like neighbours, and to about 0.03 electron. In our tests an imbalance of under 0.2 electron followed the gradient poorly.", "Where the asymmetry is near 1, Vzz's sign and axis say little."]}, "run_times": {"this_property": ["r²SCAN single point with electric field gradients (18 atoms, 200 k-points): 7 s on 16 vCPUs (AMD EPYC).", "r²SCAN single point (18 atoms, 200 k-points): 11 s on 16 vCPUs (AMD EPYC).", "Together these used 4.8 vCPU-minutes."]}}